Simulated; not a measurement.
{"material": "amorphous Y₂Zr₂O₇ on monolayer WSe₂", "family": "amorphous insulators on monolayer channels", "design": {"channel": "WSe2", "host": "Zr", "guest": "Y", "share": 0.5, "nitrogen": 0}, "what": "one periodic stack of amorphous Y₂Zr₂O₇ and monolayer WSe₂, with two interfaces", "formula": "W12Y22Zr22H8O81Se24", "method": "A stack is periodic, with one perfect trigonal prismatic sheet of 12 formula units between the two faces of a film of the insulator. The film was melted and quenched alone by the learned potential PET-MAD, with every mass set to 25 u, and four hydrogens on each face, which extra anions balance (two H₂O in an oxide). Restraints kept it within 21 Å, the anions apart, and each hydrogen on an anion near its face. That potential, with D3's dispersion, laid the sheet on the film and set the stack's height. Then r²SCAN+rVV10 relaxed its atoms for up to about eight steps at Γ, and r²SCAN at one other k-point lined up the sheet and the film's middle by the potentials at their atoms. The insulator's edges are medians over 6 cells of the glass alone, which PET-MAD quenched and r²SCAN relaxed. They are from PBE0 with 1/ε∞ of exact exchange, in one snapshot of PET-MAD's zero-point and 300 K vibrations. The sheet is cut from the 2H crystal, as r²SCAN+rVV10 relaxes that. Its edges are the free sheet's in HSE06, each moved as spin–orbit coupling moves r²SCAN's. The code is our DFT code, but for the crystal, the spin–orbit shifts and the glass's ε∞, which are VASP's.", "check_against_measurements": {"summary": "This method failed its check, against 20 barriers for holes by photoemission on MoS₂ and WS₂ of one or more layers. A change of insulator was 1.31 eV off (root mean square), where 0.5 was allowed and predicting no change gives 1.28. The values were 1.0 eV off, and the worst, one each of TiO₂ and ZnO, 2.5 eV. Three changes of channel on silica were 0.95 eV off, against 0.57. Six conduction edges by internal photoemission were from 0.4 eV too low to 1.4 eV too high. These figures are from before hydrogen was tethered to the anions in the melt. The channel's gap, which the barrier for electrons subtracts, is unchecked, as are the density, the permittivity and the bonds.", "properties": {}}, "caveats": ["The barriers rest on the dipoles of the film's faces, which the potential and the assumed amount of hydrogen set, and the standard errors leave that out. The potential feels no long-range field, and nothing keeps a film unpolarised. So a stack's barriers are for the film's middle, between faces whose own can differ by 2 eV. An insulator that is grown on a sheet may meet it quite differently, and its screening of the sheet's gap isn't included.", "A stack has a gap if r²SCAN gives it over 0.3 eV at its one k-point. The others are averaged in, and the mean is unsound if they are the majority.", "By our own rule, a cell is partly crystallised if its cations' strongest Bragg peak is over half a perfect crystal's. Glassy ones have 0.15 to 0.4 of it, and some lie between.", "The hybrid's gaps of these glasses can miss those of real films by about 2 eV either way. Silica's is 9.9 eV against a measured 8.9 (Afanas'ev and Stesmans, 2000).", "The quick quench leaves defects in some films, such as molecules of water, or silicon with under four anions."], "this_stack": {"electron_barrier_ev": 1.597, "hole_barrier_ev": 2.365, "r2scan_gap_at_one_k_point_ev": 2.241}, "mean_of_all_stacks": {"electron_barrier_ev": 1.935, "hole_barrier_ev": 2.029, "percent_with_a_gap": 100.0}, "partly_crystallised": false, "strongest_bragg_peak_of_the_cations": 0.43, "closest_pair_across_without_hydrogen": {"atoms": "Se–O", "angstrom": 3.09}, "hydrogens_on_no_anion": 0, "oxygens_with_two_or_more_hydrogens": 1, "quench_ps": 14.1, "structure_from_learned_potential": {"lattice_angstrom": [[11.424, 0.0, 0.0], [-5.712, 9.894, 0.0], [0.0, 0.0, 24.444]], "sites_fractional": [["W", 0.1766, 0.666, 0.062], ["Se", 0.8405, 0.3313, 0.9951], ["Se", 0.8407, 0.3324, 0.1308], ["W", 0.3404, 0.9987, 0.0627], ["Se", 0.0087, 0.6685, 0.9955], ["Se", 0.0105, 0.6657, 0.1294], ["W", 0.1745, 0.1651, 0.0636], ["Se", 0.8406, 0.8328, 0.9967], ["Se", 0.841, 0.8335, 0.1308], ["W", 0.3402, 0.4979, 0.0631], ["Se", 0.0091, 0.1661, 0.995], ["Se", 0.0079, 0.1665, 0.1315], ["W", 0.508, 0.8334, 0.0623], ["Se", 0.1746, 0.4979, 0.9946], ["Se", 0.1739, 0.4989, 0.1306], ["W", 0.507, 0.3311, 0.0632], ["Se", 0.1742, 0.9997, 0.9948], ["Se", 0.1751, 0.9991, 0.1319], ["W", 0.6734, 0.6648, 0.0635], ["Se", 0.3407, 0.3313, 0.9952], ["Se", 0.3412, 0.3322, 0.1317], ["W", 0.8419, 0.0011, 0.0631], ["Se", 0.5076, 0.6649, 0.9951], ["Se", 0.5063, 0.6664, 0.1304], ["W", 0.6737, 0.1652, 0.0629], ["Se", 0.342, 0.8332, 0.994], ["Se", 0.3414, 0.832, 0.1303], ["W", 0.8405, 0.4982, 0.0625], ["Se", 0.5073, 0.1653, 0.9945], ["Se", 0.5067, 0.1638, 0.131], ["W", 0.0096, 0.8351, 0.0635], ["Se", 0.6738, 0.4989, 0.9951], ["Se", 0.6745, 0.498, 0.1306], ["W", 0.0078, 0.3321, 0.0629], ["Se", 0.6754, 0.9998, 0.9945], ["Se", 0.6747, 0.9992, 0.1305], ["O", 0.7027, 0.5908, 0.7199], ["O", 0.6811, 0.1494, 0.4969], ["O", 0.4409, 0.3112, 0.721], ["O", 0.8299, 0.9178, 0.5965], ["Y", 0.7318, 0.279, 0.6508], ["O", 0.5158, 0.4997, 0.8015], ["O", 0.0251, 0.8049, 0.7751], ["O", 0.5921, 0.6567, 0.3461], ["Y", 0.4775, 0.4905, 0.5238], ["Y", 0.1309, 0.9934, 0.7307], ["Zr", 0.9623, 0.1415, 0.7716], ["O", 0.3215, 0.1507, 0.295], ["Y", 0.3048, 0.3855, 0.7593], ["Zr", 0.2749, 0.1034, 0.381], ["O", 0.9405, 0.82, 0.6753], ["O", 0.3021, 0.4126, 0.3], ["O", 0.6543, 0.4757, 0.3218], ["O", 0.9975, 0.0744, 0.6906], ["O", 0.0338, 0.7427, 0.4716], ["O", 0.3603, 0.2681, 0.5432], ["O", 0.5452, 0.9838, 0.2435], ["O", 0.727, 0.6565, 0.5366], ["O", 0.9738, 0.519, 0.8847], ["O", 0.2359, 0.0575, 0.6501], ["O", 0.5704, 0.2743, 0.2595], ["Zr", 0.7497, 0.3574, 0.3085], ["Zr", 0.8712, 0.7717, 0.4846], ["O", 0.5141, 0.5118, 0.6159], ["O", 0.283, 0.0609, 0.4647], ["Zr", 0.9066, 0.6478, 0.7225], ["O", 0.8627, 0.2112, 0.8209], ["Y", 0.1487, 0.1739, 0.5009], ["Zr", 0.3743, 0.0107, 0.8182], ["O", 0.931, 0.1512, 0.4925], ["O", 0.8766, 0.5622, 0.6384], ["O", 0.8422, 0.8803, 0.4301], ["Y", 0.4992, 0.1878, 0.5156], ["O", 0.3842, 0.0037, 0.3616], ["Y", 0.4173, 0.6369, 0.2828], ["O", 0.2588, 0.8894, 0.2603], ["Zr", 0.6889, 0.9993, 0.3007], ["Zr", 0.4431, 0.8175, 0.5377], ["O", 0.8899, 0.0708, 0.2937], ["O", 0.5723, 0.9387, 0.5957], ["Y", 0.1451, 0.4937, 0.5208], ["Zr", 0.9411, 0.0009, 0.3613], ["Y", 0.9665, 0.4291, 0.7976], ["O", 0.5106, 0.8423, 0.3402], ["Y", 0.6129, 0.8038, 0.4163], ["O", 0.0727, 0.4644, 0.6052], ["O", 0.3054, 0.9525, 0.7413], ["O", 0.5344, 0.2147, 0.6094], ["O", 0.7613, 0.0199, 0.3828], ["O", 0.1043, 0.8263, 0.5961], ["Y", 0.3664, 0.2774, 0.632], ["O", 0.0445, 0.3765, 0.3733], ["O", 0.5347, 0.2051, 0.8116], ["O", 0.3874, 0.6237, 0.5626], ["Y", 0.0467, 0.7881, 0.2984], ["O", 0.159, 0.1626, 0.7809], ["O", 0.127, 0.1647, 0.401], ["O", 0.0932, 0.3503, 0.7565], ["Zr", 0.1835, 0.8762, 0.5195], ["O", 0.8644, 0.5548, 0.7967], ["O", 0.2922, 0.6041, 0.3606], ["Zr", 0.0949, 0.5172, 0.3124], ["O", 0.4004, 0.8061, 0.4521], ["O", 0.2058, 0.7049, 0.5398], ["O", 0.737, 0.3444, 0.7342], ["Zr", 0.4429, 0.3566, 0.2895], ["O", 0.5939, 0.0708, 0.6896], ["Zr", 0.3374, 0.8046, 0.3783], ["O", 0.7994, 0.6268, 0.4239], ["O", 0.077, 0.6273, 0.7063], ["O", 0.931, 0.0139, 0.8492], ["O", 0.4756, 0.9206, 0.8065], ["O", 0.627, 0.8657, 0.5031], ["O", 0.6056, 0.747, 0.6702], ["O", 0.5305, 0.5338, 0.2425], ["Zr", 0.7069, 0.664, 0.2831], ["O", 0.1352, 0.705, 0.3621], ["Y", 0.6163, 0.7103, 0.7595], ["O", 0.6564, 0.1526, 0.3224], ["O", 0.1012, 0.9494, 0.3581], ["O", 0.8717, 0.8248, 0.3173], ["Zr", 0.0894, 0.6453, 0.6236], ["O", 0.147, 0.637, 0.8113], ["Y", 0.0423, 0.2798, 0.6521], ["O", 0.9311, 0.5509, 0.3143], ["Zr", 0.5994, 0.3929, 0.7687], ["O", 0.2267, 0.6215, 0.2554], ["O", 0.2126, 0.8955, 0.8628], ["O", 0.872, 0.6802, 0.2359], ["Y", 0.2862, 0.7371, 0.7472], ["O", 0.2463, 0.3958, 0.482], ["O", 0.3128, 0.7434, 0.6514], ["O", 0.5186, 0.5841, 0.4437], ["O", 0.7406, 0.9469, 0.7579], ["Y", 0.949, 0.5649, 0.4149], ["O", 0.2756, 0.4058, 0.6673], ["Zr", 0.7634, 0.0537, 0.538], ["Y", 0.4096, 0.9928, 0.6426], ["O", 0.9705, 0.4366, 0.4731], ["Zr", 0.4585, 0.0723, 0.281], ["O", 0.8594, 0.1964, 0.7106], ["O", 0.9184, 0.3461, 0.2712], ["O", 0.8283, 0.1744, 0.6065], ["O", 0.9008, 0.7769, 0.8752], ["O", 0.1082, 0.177, 0.5915], ["Zr", 0.4088, 0.6074, 0.6477], ["Y", 0.8456, 0.2383, 0.4295], ["O", 0.3968, 0.6216, 0.7374], ["Y", 0.7359, 0.983, 0.6663], ["O", 0.3809, 0.9666, 0.548], ["Zr", 0.0358, 0.7175, 0.8465], ["O", 0.0404, 0.9478, 0.5263], ["O", 0.7639, 0.3663, 0.3901], ["Y", 0.6719, 0.116, 0.7733], ["O", 0.6475, 0.8096, 0.2531], ["Y", 0.2487, 0.3987, 0.3896], ["Y", 0.7352, 0.6746, 0.6253], ["Zr", 0.0276, 0.9752, 0.6136], ["O", 0.414, 0.3255, 0.376], ["Zr", 0.6063, 0.4898, 0.4072], ["O", 0.5741, 0.385, 0.4754], ["H", 0.9208, 0.2619, 0.2715], ["H", 0.6533, 0.8285, 0.2143], ["H", 0.2711, 0.8177, 0.2448], ["H", 0.8707, 0.6163, 0.2099], ["H", 0.9264, 0.9249, 0.8579], ["H", 0.8504, 0.7542, 0.9088], ["H", 0.8918, 0.4734, 0.9058], ["H", 0.8611, 0.016, 0.8706]]}, "structure_after_r2scan": {"lattice_angstrom": [[11.424, 0.0, 0.0], [-5.712, 9.894, 0.0], [0.0, 0.0, 24.444]], "sites_fractional": [["W", 0.1777, 0.6715, 0.0592], ["Se", 0.8408, 0.337, 0.9921], ["Se", 0.8418, 0.3389, 0.1284], ["W", 0.3405, 0.0041, 0.0599], ["Se", 0.0106, 0.6751, 0.9923], ["Se", 0.0122, 0.6723, 0.1271], ["W", 0.1754, 0.1717, 0.0605], ["Se", 0.8414, 0.8399, 0.9932], ["Se", 0.8421, 0.8402, 0.1289], ["W", 0.3407, 0.5044, 0.0602], ["Se", 0.0094, 0.1724, 0.9918], ["Se", 0.009, 0.1732, 0.1289], ["W", 0.5093, 0.8398, 0.0598], ["Se", 0.1755, 0.5043, 0.9908], ["Se", 0.1748, 0.5049, 0.1285], ["W", 0.5087, 0.3383, 0.0602], ["Se", 0.1743, 0.0055, 0.9916], ["Se", 0.1757, 0.0057, 0.1292], ["W", 0.6752, 0.6717, 0.0608], ["Se", 0.3418, 0.3381, 0.992], ["Se", 0.3422, 0.3383, 0.1289], ["W", 0.8421, 0.0069, 0.0604], ["Se", 0.5087, 0.6716, 0.9921], ["Se", 0.5071, 0.6723, 0.1282], ["W", 0.6746, 0.1712, 0.0603], ["Se", 0.3432, 0.8393, 0.991], ["Se", 0.3423, 0.838, 0.1281], ["W", 0.8422, 0.5053, 0.0596], ["Se", 0.5078, 0.1712, 0.9917], ["Se", 0.507, 0.1702, 0.1284], ["W", 0.0094, 0.8405, 0.0607], ["Se", 0.6752, 0.5058, 0.9917], ["Se", 0.6757, 0.5043, 0.1284], ["W", 0.0091, 0.3392, 0.0599], ["Se", 0.6759, 0.0061, 0.9914], ["Se", 0.6758, 0.0057, 0.1286], ["O", 0.7021, 0.5887, 0.7197], ["O", 0.6816, 0.1471, 0.4984], ["O", 0.4433, 0.3119, 0.7222], ["O", 0.8294, 0.9161, 0.5971], ["Y", 0.7324, 0.2749, 0.6518], ["O", 0.5203, 0.5009, 0.8027], ["O", 0.0273, 0.8023, 0.7751], ["O", 0.5937, 0.6548, 0.3475], ["Y", 0.4758, 0.4875, 0.5243], ["Y", 0.1293, 0.9909, 0.7309], ["Zr", 0.9629, 0.1406, 0.7724], ["O", 0.322, 0.1511, 0.2957], ["Y", 0.3066, 0.3845, 0.7608], ["Zr", 0.2754, 0.1031, 0.3813], ["O", 0.9398, 0.8197, 0.6761], ["O", 0.3038, 0.4133, 0.3018], ["O", 0.6553, 0.4749, 0.3225], ["O", 0.9959, 0.0722, 0.6912], ["O", 0.0337, 0.7394, 0.4727], ["O", 0.3604, 0.2657, 0.5444], ["O", 0.5435, 0.9805, 0.2439], ["O", 0.727, 0.6546, 0.5368], ["O", 0.9653, 0.5156, 0.884], ["O", 0.2354, 0.0575, 0.6512], ["O", 0.5709, 0.2737, 0.2596], ["Zr", 0.7505, 0.3559, 0.309], ["Zr", 0.8715, 0.7692, 0.4848], ["O", 0.5138, 0.5103, 0.6167], ["O", 0.2822, 0.0591, 0.4653], ["Zr", 0.9061, 0.6472, 0.7225], ["O", 0.8648, 0.2107, 0.8215], ["Y", 0.1491, 0.1713, 0.5013], ["Zr", 0.3741, 0.0099, 0.8168], ["O", 0.9305, 0.1478, 0.4935], ["O", 0.8779, 0.5643, 0.6385], ["O", 0.8431, 0.8785, 0.4305], ["Y", 0.4985, 0.1858, 0.5166], ["O", 0.3844, 0.0028, 0.3621], ["Y", 0.4186, 0.6375, 0.284], ["O", 0.2591, 0.8902, 0.2605], ["Zr", 0.6882, 0.9981, 0.3016], ["Zr", 0.4422, 0.8154, 0.539], ["O", 0.8904, 0.0725, 0.2949], ["O", 0.5722, 0.9362, 0.5967], ["Y", 0.1433, 0.4902, 0.5222], ["Zr", 0.9425, 0.0009, 0.362], ["Y", 0.9633, 0.4273, 0.7956], ["O", 0.512, 0.8414, 0.3419], ["Y", 0.6133, 0.8025, 0.4171], ["O", 0.0714, 0.4614, 0.6064], ["O", 0.3044, 0.9492, 0.7399], ["O", 0.5338, 0.2122, 0.6108], ["O", 0.762, 0.0185, 0.3837], ["O", 0.1068, 0.8259, 0.598], ["Y", 0.3674, 0.2763, 0.6333], ["O", 0.0464, 0.3814, 0.3767], ["O", 0.5356, 0.2032, 0.8115], ["O", 0.3864, 0.6213, 0.5638], ["Y", 0.047, 0.7869, 0.2988], ["O", 0.1589, 0.1609, 0.7807], ["O", 0.1278, 0.1645, 0.4019], ["O", 0.0939, 0.3485, 0.7566], ["Zr", 0.1831, 0.8733, 0.5205], ["O", 0.8596, 0.5539, 0.7967], ["O", 0.2933, 0.6045, 0.3614], ["Zr", 0.0957, 0.5162, 0.3132], ["O", 0.3956, 0.8044, 0.4536], ["O", 0.204, 0.7015, 0.5418], ["O", 0.7406, 0.342, 0.7357], ["Zr", 0.4444, 0.3569, 0.2903], ["O", 0.5945, 0.0687, 0.6906], ["Zr", 0.3371, 0.8043, 0.3791], ["O", 0.7994, 0.6238, 0.4246], ["O", 0.0741, 0.6209, 0.7078], ["O", 0.9323, 0.0118, 0.8508], ["O", 0.4733, 0.9175, 0.8056], ["O", 0.6252, 0.8632, 0.5037], ["O", 0.6053, 0.7456, 0.671], ["O", 0.5307, 0.5341, 0.2432], ["Zr", 0.7081, 0.6634, 0.2835], ["O", 0.1348, 0.7036, 0.3628], ["Y", 0.6166, 0.7094, 0.76], ["O", 0.6549, 0.1505, 0.3227], ["O", 0.1016, 0.9487, 0.3583], ["O", 0.8717, 0.8244, 0.3178], ["Zr", 0.0894, 0.6431, 0.6247], ["O", 0.1446, 0.6326, 0.8122], ["Y", 0.0433, 0.2783, 0.6535], ["O", 0.9312, 0.5497, 0.3143], ["Zr", 0.6032, 0.3939, 0.77], ["O", 0.2285, 0.6234, 0.2569], ["O", 0.2136, 0.8942, 0.8618], ["O", 0.8729, 0.6811, 0.2356], ["Y", 0.2855, 0.7344, 0.7486], ["O", 0.2469, 0.3938, 0.4837], ["O", 0.3118, 0.7403, 0.653], ["O", 0.5154, 0.5817, 0.4442], ["O", 0.7424, 0.9461, 0.7588], ["Y", 0.9498, 0.5615, 0.4156], ["O", 0.276, 0.4035, 0.6685], ["Zr", 0.7625, 0.0498, 0.5393], ["Y", 0.4085, 0.9913, 0.6444], ["O", 0.9679, 0.4347, 0.4757], ["Zr", 0.4584, 0.0713, 0.281], ["O", 0.8597, 0.1962, 0.7117], ["O", 0.9201, 0.342, 0.2737], ["O", 0.8285, 0.1709, 0.6078], ["O", 0.9009, 0.7723, 0.8778], ["O", 0.1084, 0.1758, 0.5921], ["Zr", 0.4084, 0.6053, 0.6488], ["Y", 0.8463, 0.2363, 0.4314], ["O", 0.3968, 0.6189, 0.7382], ["Y", 0.7366, 0.9813, 0.6672], ["O", 0.3801, 0.9646, 0.5495], ["Zr", 0.0369, 0.7161, 0.847], ["O", 0.0404, 0.9448, 0.5272], ["O", 0.7652, 0.3634, 0.3903], ["Y", 0.6728, 0.1147, 0.7746], ["O", 0.6493, 0.8095, 0.2544], ["Y", 0.251, 0.4007, 0.3913], ["Y", 0.7344, 0.672, 0.6255], ["Zr", 0.0273, 0.9744, 0.6141], ["O", 0.4142, 0.3242, 0.3771], ["Zr", 0.6053, 0.489, 0.4075], ["O", 0.5725, 0.3829, 0.4757], ["H", 0.9228, 0.2578, 0.2753], ["H", 0.6505, 0.8258, 0.2155], ["H", 0.271, 0.8184, 0.2446], ["H", 0.8725, 0.6132, 0.2122], ["H", 0.9242, 0.9223, 0.8608], ["H", 0.8198, 0.72, 0.8987], ["H", 0.8773, 0.4737, 0.9009], ["H", 0.8695, 0.023, 0.8735]]}, "definitions": "The barrier for holes is the channel's valence edge less the insulator's, and that for electrons is the insulator's conduction edge less the channel's. By our own rule, the glass's valence edge passes over one filled level for every 20 anions, which in oxides usually puts it 0.2 to 0.7 eV under the highest, and with nitrogen can put it further. Its conduction edge passes over up to as many empty levels that are spread over fewer than ten atoms.", "run_times": ["r²SCAN and HSE06 on the channel in our DFT code, 2 runs (3 to 12 atoms): 24 to 45 s each on 16 vCPUs (AMD EPYC, Intel Xeon).", "melt, quench and vibrations of the glass with PET-MAD, 6 runs (99 atoms): 1,968 to 2,516 s each on 4 vCPUs (AMD EPYC).", "r²SCAN relaxation of the glass in our DFT code, 6 runs (99 atoms): 97 to 996 s each on 16 vCPUs (AMD EPYC, Intel Xeon).", "levels of the glass in our DFT code, once with HSE06 and twice with dielectric-dependent PBE0, 6 runs (99 atoms): 216 to 471 s each on 16 vCPUs (AMD EPYC, Intel Xeon).", "melt and quench of the film with PET-MAD, 16 runs (133 atoms): 1,495 to 4,224 s each on 4 vCPUs (AMD EPYC).", "relaxation of the sheet on the film with PET-MAD and D3, 16 runs (169 atoms): 485 to 996 s each on 4 vCPUs (AMD EPYC).", "r²SCAN+rVV10 relaxation of the stack in our DFT code, 16 runs (169 atoms): 69 to 184 s each on 16 vCPUs (AMD EPYC, Intel Xeon)."]}